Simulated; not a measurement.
{"formula": "YCrO3", "space_group": "Pnma", "property": "infrared spectrum", "method": {"name": "r²SCAN+U (U = 1 eV on Cr), from the harmonic vibrations at Γ and the Born charges, with those charges from Berry phases, and with the electronic permittivity in HSE06", "program": "dft", "known_error": "In our tests of r²SCAN on 200 measured infrared and Raman lines of 41 crystals, half of the frequencies were within 1.6% and nine in ten within 7%, soft ones worst, but no intensity was compared with a measurement; none of those tests was on a magnet."}, "notes": ["By symmetry, the optical modes are 7Ag + 5B1g + 7B2g + 5B3g, seen in Raman spectra alone; 9B1u + 7B2u + 9B3u, seen in infrared spectra alone; and 8Au, seen in neither.", "The lines are at their harmonic, transverse frequencies. Stability away from Γ wasn't calculated. Intensities are areas, averaged over directions and for a mole of the formula as it's written. A relative one has the largest as 100, and is null where symmetry forbids the line. Brackets give the direction of the field that is absorbed. Only the main shares of the kinetic energy are given. A line with no motion named may still stretch bonds.", "The remaining notes are on the crystal's structure and ground state.", "In our tests on oxides, the gap in r²SCAN with a U missed measured ones by 0.5 eV on average, and was about as often too wide as too narrow.", "r²SCAN+U can choose the wrong magnetic order, or give one to a crystal that really has none."], "caution": "Some of these results are doubtful; see the notes after them.", "structure": {"cell": {"a": 5.532, "b": 7.548, "c": 5.246}, "sites": [["Y", "4c", 0.0671, 0.25, 0.4822], ["Cr", "4a", 0, 0, 0], ["O", "4c", 0.4638, 0.25, 0.6065], ["O", "8d", 0.1984, 0.5545, 0.6937]], "relaxed_in": "r²SCAN+U (U = 1 eV on Cr)", "starting_structure": "a calculated one from the Materials Project"}, "values": {"infrared_active_lines": 25, "strongest_line_cm-1": 466, "its_intensity_km_per_mol": 661, "total_intensity_km_per_mol": 4579, "highest_polar_longitudinal_frequency_cm-1": 730, "lines": [{"frequency_cm-1": 112, "symmetry": "Au", "relative_intensity": null, "raman_active": false, "kinetic_energy": "Y 73%, O 17%"}, {"frequency_cm-1": 146, "symmetry": "B2g", "relative_intensity": null, "raman_active": true, "kinetic_energy": "Y 95%"}, {"frequency_cm-1": 150, "symmetry": "Ag", "relative_intensity": null, "raman_active": true, "kinetic_energy": "Y 94%"}, {"frequency_cm-1": 155, "symmetry": "B3u (∥ a)", "relative_intensity": 2, "raman_active": false, "kinetic_energy": "Y 77%, Cr 17%"}, {"frequency_cm-1": 169, "symmetry": "B3g", "relative_intensity": null, "raman_active": true, "kinetic_energy": "Y 92%"}, {"frequency_cm-1": 171, "symmetry": "B1u (∥ c)", "relative_intensity": 0, "raman_active": false, "kinetic_energy": "Y 75%, Cr 19%"}, {"frequency_cm-1": 180, "symmetry": "Ag", "relative_intensity": null, "raman_active": true, "kinetic_energy": "Y 77%, O 23%"}, {"frequency_cm-1": 185, "symmetry": "B1g", "relative_intensity": null, "raman_active": true, "kinetic_energy": "Y 64%, O 36%"}, {"frequency_cm-1": 186, "symmetry": "B2u (∥ b)", "relative_intensity": 31, "raman_active": false, "kinetic_energy": "O 48%, Y 27%, Cr 25%"}, {"frequency_cm-1": 195, "symmetry": "Au", "relative_intensity": null, "raman_active": false, "kinetic_energy": "Cr 41%, O 35%, Y 24%"}, {"frequency_cm-1": 206, "symmetry": "B1u (∥ c)", "relative_intensity": 42, "raman_active": false, "kinetic_energy": "Y 47%, O 29%, Cr 24%"}, {"frequency_cm-1": 210, "symmetry": "B2u (∥ b)", "relative_intensity": 11, "raman_active": false, "kinetic_energy": "Cr 62%, Y 21%, O 17%"}, {"frequency_cm-1": 218, "symmetry": "B2g", "relative_intensity": null, "raman_active": true, "kinetic_energy": "Y 95%"}, {"frequency_cm-1": 237, "symmetry": "B3u (∥ a)", "relative_intensity": 26, "raman_active": false, "kinetic_energy": "Y 49%, Cr 35%, O 17%"}, {"frequency_cm-1": 257, "symmetry": "Au", "relative_intensity": null, "raman_active": false, "kinetic_energy": "Cr 83%, O 16%"}, {"frequency_cm-1": 264, "symmetry": "B1g", "relative_intensity": null, "raman_active": true, "kinetic_energy": "O 79%, Y 21%"}, {"frequency_cm-1": 279, "symmetry": "Ag", "relative_intensity": null, "raman_active": true, "kinetic_energy": "O 77%, Y 23%"}, {"frequency_cm-1": 286, "symmetry": "B3u (∥ a)", "relative_intensity": 3, "raman_active": false, "kinetic_energy": "Cr 60%, O 39%"}, {"frequency_cm-1": 300, "symmetry": "Au", "relative_intensity": null, "raman_active": false, "kinetic_energy": "O 76%, Cr 24%"}, {"frequency_cm-1": 315, "symmetry": "B2g", "relative_intensity": null, "raman_active": true, "kinetic_energy": "O 95%"}, {"frequency_cm-1": 329, "symmetry": "B3g", "relative_intensity": null, "raman_active": true, "kinetic_energy": "O 92%"}, {"frequency_cm-1": 329, "symmetry": "B3u (∥ a)", "relative_intensity": 2, "raman_active": false, "kinetic_energy": "O 66%, Cr 22%"}, {"frequency_cm-1": 335, "symmetry": "B1u (∥ c)", "relative_intensity": 19, "raman_active": false, "kinetic_energy": "O 50%, Cr 44%"}, {"frequency_cm-1": 339, "symmetry": "B1u (∥ c)", "relative_intensity": 2, "raman_active": false, "kinetic_energy": "Cr 46%, O 45%"}, {"frequency_cm-1": 339, "symmetry": "Ag", "relative_intensity": null, "raman_active": true, "kinetic_energy": "O 99%"}, {"frequency_cm-1": 354, "symmetry": "B2u (∥ b)", "relative_intensity": 25, "raman_active": false, "kinetic_energy": "Cr 65%, O 35%"}, {"frequency_cm-1": 369, "symmetry": "B2u (∥ b)", "relative_intensity": 2, "raman_active": false, "kinetic_energy": "Cr 77%, O 20%"}, {"frequency_cm-1": 372, "symmetry": "Au", "relative_intensity": null, "raman_active": false, "kinetic_energy": "Cr 92%"}, {"frequency_cm-1": 379, "symmetry": "B1u (∥ c)", "relative_intensity": 8, "raman_active": false, "kinetic_energy": "O 48%, Cr 45%"}, {"frequency_cm-1": 381, "symmetry": "B2g", "relative_intensity": null, "raman_active": true, "kinetic_energy": "O 97%"}, {"frequency_cm-1": 382, "symmetry": "B3u (∥ a)", "relative_intensity": 6, "raman_active": false, "kinetic_energy": "O 50%, Cr 39%"}, {"frequency_cm-1": 404, "symmetry": "B1g", "relative_intensity": null, "raman_active": true, "kinetic_energy": "O 88%"}, {"frequency_cm-1": 406, "symmetry": "B3u (∥ a)", "relative_intensity": 97, "raman_active": false, "kinetic_energy": "O 53%, Cr 45%"}, {"frequency_cm-1": 421, "symmetry": "Ag", "relative_intensity": null, "raman_active": true, "kinetic_energy": "O 96%"}, {"frequency_cm-1": 428, "symmetry": "B1u (∥ c)", "relative_intensity": 18, "raman_active": false, "kinetic_energy": "Cr 63%, O 31%", "motion": "stretches Cr–O"}, {"frequency_cm-1": 429, "symmetry": "Au", "relative_intensity": null, "raman_active": false, "kinetic_energy": "O 75%, Cr 22%"}, {"frequency_cm-1": 446, "symmetry": "B2u (∥ b)", "relative_intensity": 74, "raman_active": false, "kinetic_energy": "O 78%, Cr 21%"}, {"frequency_cm-1": 466, "symmetry": "B1u (∥ c)", "relative_intensity": 100, "raman_active": false, "kinetic_energy": "O 75%, Cr 24%", "motion": "stretches Cr–O"}, {"frequency_cm-1": 476, "symmetry": "B3g", "relative_intensity": null, "raman_active": true, "kinetic_energy": "O 100%"}, {"frequency_cm-1": 485, "symmetry": "B3u (∥ a)", "relative_intensity": 46, "raman_active": false, "kinetic_energy": "O 77%, Cr 22%", "motion": "stretches Cr–O"}, {"frequency_cm-1": 486, "symmetry": "Ag", "relative_intensity": null, "raman_active": true, "kinetic_energy": "O 100%"}, {"frequency_cm-1": 495, "symmetry": "B2g", "relative_intensity": null, "raman_active": true, "kinetic_energy": "O 98%"}, {"frequency_cm-1": 521, "symmetry": "B1u (∥ c)", "relative_intensity": 1, "raman_active": false, "kinetic_energy": "O 96%"}, {"frequency_cm-1": 523, "symmetry": "B2u (∥ b)", "relative_intensity": 0, "raman_active": false, "kinetic_energy": "O 88%", "motion": "stretches Cr–O"}, {"frequency_cm-1": 535, "symmetry": "Au", "relative_intensity": null, "raman_active": false, "kinetic_energy": "O 87%", "motion": "stretches Cr–O"}, {"frequency_cm-1": 540, "symmetry": "B2g", "relative_intensity": null, "raman_active": true, "kinetic_energy": "O 100%"}, {"frequency_cm-1": 541, "symmetry": "B3u (∥ a)", "relative_intensity": 52, "raman_active": false, "kinetic_energy": "O 92%", "motion": "stretches Cr–O"}, {"frequency_cm-1": 554, "symmetry": "Au", "relative_intensity": null, "raman_active": false, "kinetic_energy": "O 87%", "motion": "stretches Cr–O"}, {"frequency_cm-1": 556, "symmetry": "B1g", "relative_intensity": null, "raman_active": true, "kinetic_energy": "O 100%", "motion": "stretches Cr–O"}, {"frequency_cm-1": 559, "symmetry": "B2u (∥ b)", "relative_intensity": 74, "raman_active": false, "kinetic_energy": "O 89%", "motion": "stretches Cr–O"}, {"frequency_cm-1": 564, "symmetry": "Ag", "relative_intensity": null, "raman_active": true, "kinetic_energy": "O 100%", "motion": "stretches Cr–O"}, {"frequency_cm-1": 564, "symmetry": "B1u (∥ c)", "relative_intensity": 38, "raman_active": false, "kinetic_energy": "O 94%", "motion": "stretches Cr–O"}, {"frequency_cm-1": 566, "symmetry": "B3u (∥ a)", "relative_intensity": 11, "raman_active": false, "kinetic_energy": "O 75%, Cr 24%"}, {"frequency_cm-1": 567, "symmetry": "B3g", "relative_intensity": null, "raman_active": true, "kinetic_energy": "O 100%", "motion": "stretches Cr–O"}, {"frequency_cm-1": 678, "symmetry": "B1g", "relative_intensity": null, "raman_active": true, "kinetic_energy": "O 98%", "motion": "stretches Cr–O"}, {"frequency_cm-1": 684, "symmetry": "B2g", "relative_intensity": null, "raman_active": true, "kinetic_energy": "O 100%", "motion": "stretches Cr–O"}, {"frequency_cm-1": 704, "symmetry": "B3g", "relative_intensity": null, "raman_active": true, "kinetic_energy": "O 100%", "motion": "stretches Cr–O"}]}, "ground_state": {"method": "r²SCAN+U", "program": "dft", "energy_above_hull_meV_per_atom": 0, "magnetic_order": "antiferromagnetic"}, "notes_on_the_results": {"notes": ["The field's k-mesh was a little too coarse. So HSE06's response is corrected by half of the change that PBEsol+U shows from that mesh to a converged one, since HSE06's electronic permittivity changed by about that share in our tests. Uncorrected, the mean electronic permittivity is 4.58. In our tests HSE06's electronic permittivity was 5% below the measured one in MnO, and 7 to 25% below PBEsol+U's in four oxides.", "The measured lines, matched by symmetry and order, are from Weber et al. (arXiv:1112.3618; at 300 K).", "The second strongest line, at 406 cm⁻¹, is 97% as strong as the strongest, so a small error could make them change places.", "The Born charges, as means over directions and each element's atoms, are 3.89 for Y, 3.37 for Cr and −2.42 for O."]}, "run_times": {"this_property": ["r²SCAN+U finite-difference Γ-point phonons with their ground state (20 atoms, 54 k-points, spin-polarised): 7.2 min on 16 vCPUs (AMD EPYC).", "r²SCAN+U single point with Berry-phase polarisation (20 atoms, 60 k-points, spin-polarised): 73 s on 4 vCPUs (AMD EPYC).", "r²SCAN+U single point with Berry-phase polarisation, 17 runs (20 atoms, 60 k-points, spin-polarised): 49 to 71 s each on 16 vCPUs, summing to 17 min.", "HSE06 single point (20 atoms, 18 k-points, spin-polarised): 49 s on 16 vCPUs (Intel Xeon).", "HSE06 DFPT permittivity and Born charges with their ground state (20 atoms, 18 k-points, spin-polarised): 13 min on 16 vCPUs (AMD EPYC).", "PBEsol+U single point (20 atoms, 54 k-points, spin-polarised): 14 s on 4 vCPUs (AMD EPYC).", "PBEsol+U single point (20 atoms, 200 k-points, spin-polarised): 14 s on 16 vCPUs (AMD EPYC).", "PBEsol+U single point with band energies, 2 runs (20 atoms, 200 k-points, spin-polarised): 13 s (bands at 51 k-points) and 18 s (bands at 101 k-points) on 16 vCPUs (AMD EPYC).", "PBEsol+U DFPT permittivity and Born charges with their ground state, 2 runs (20 atoms, spin-polarised): 42 s (18 k-points) and 3.6 min (72 k-points, 288-point k-mesh for the field's response in a reduced basis) on 16 vCPUs (AMD EPYC).", "Together these used 12 vCPU-hours."]}}